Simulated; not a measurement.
{"formula": "PbAmF7", "space_group": "P2_1", "property": "band gap", "method": {"name": "HSE06, without phonons or spin–orbit coupling", "program": "our DFT code", "known_error": "We have no test on such magnets, and in our tests on four magnetic dioxides of actinides HSE06 missed the measured gap by 0.3 eV on average."}, "notes": ["Whether the gap is direct is judged in the zone of the magnetic cell, which is twice as large as the crystal's primitive cell and folds its bands.", "With americium this gap may depend on the code: in our one test, of its diiodide, VASP's was 0.4 eV narrower than our DFT code's.", "Spin–orbit coupling, which is left out, may narrow this gap.", "In our tests on 186 insulators with lead, it took 0.3 eV off the gap in the median, and up to 1.4.", "HSE06 with spin–orbit coupling isn't set up here for magnets.", "The remaining notes are on the crystal's structure and ground state.", "Nearly all the compounds of Am from which the hull is built are copies of like elements' compounds, so a missing competing phase is likelier than usual.", "A partly filled 5f shell has several states in r²SCAN, and a calculation can end in one that is up to 0.1 eV per atom above the lowest, with another gap and another ranking of the magnetic orders. In our tests against measurement, r²SCAN bound trivalent americium too weakly, by about 0.8 eV for each Am atom, and tetravalent by 0.4. So it can make americium divalent where it really isn't.", "The ground state's moments on americium are the spins alone, without the orbital moments that spin–orbit coupling brings. In trivalent americium, the usual kind, the orbital moment cancels the spin, so americium may really have no moment.", "r²SCAN puts the filled 5f levels of americium too high and the empty ones too low, so the real gap may be much wider than r²SCAN's, as it was by 1.5 to 2 eV in our tests of three dioxides.", "The ground state's band edges weren't searched for again with spin–orbit coupling, so its gap with that may be too wide. The ground state's two gaps alone don't show whether spin–orbit coupling has inverted the bands.", "r²SCAN can choose the wrong magnetic order, or give one to a crystal that really has none."], "structure": {"cell": {"a": 6.263, "b": 5.85, "c": 8.455, "beta": 102.03}, "sites": [["Pb", "2a", 0.1886, 0, 0.2714], ["Am", "2a", 0.344, 0.991, 0.81], ["F", "2a", 0.031, 0.2277, 0.735], ["F", "2a", 0.0842, 0.7052, 0.7349], ["F", "2a", 0.1274, 0.9872, 0.0204], ["F", "2a", 0.2429, 0.9861, 0.5217], ["F", "2a", 0.3711, 0.3031, 0.2893], ["F", "2a", 0.4632, 0.7938, 0.2847], ["F", "2a", 0.476, 0.6855, 0.9712]], "relaxed_in": "r²SCAN", "starting_structure": "a guess, made by putting other elements into another crystal's structure, with its cell estimated from like compounds, by learned potentials and a fit to DFT's volumes"}, "values": {"band_gap_eV": 1.96, "gap_type": "direct", "least_direct_gap_eV": 1.96, "band_gap_with_spin_orbit_eV": null}, "ground_state": {"method": "r²SCAN", "program": "our DFT code", "energy_above_hull_meV_per_atom": 36, "band_gap_eV": 0.48, "band_gap_with_spin_orbit_eV": 0.1, "magnetic_order": "antiferromagnetic"}, "run_times": {"this_property": ["Our DFT code, HSE06 single point with band energies, 2 runs (36 atoms, 12 k-points, bands at 6 k-points, spin-polarised): 15 min each on 32 vCPUs (Intel Xeon).", "Our DFT code, PBEsol+U single point, 2 runs (36 atoms, 9 k-points, spin-polarised): 1.8 to 2.6 min each on 4 vCPUs (Intel Xeon).", "Our DFT code, PBEsol+U search for the lowest filling of the orbitals (36 atoms, 9 k-points, spin-polarised, light settings): 7.0 min on 4 vCPUs (Intel Xeon).", "Together these used 17 vCPU-hours."]}}